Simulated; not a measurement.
{"formula": "TlCdSbCl6", "space_group": "P312", "property": "refractive index and optical absorption", "method": {"name": "r²SCAN+rVV10 by independent particles, moved to HSE06's gap, without excitons, local fields, phonons or spin–orbit coupling", "program": "dft", "known_error": "In our tests on 54 crystals with direct gaps over 1.2 eV, it missed the refractive index measured below the gap by 3% on average, while Abbe numbers were about a quarter too high, and absorption near the edge was often only half the measured."}, "notes": ["If p, d or f levels of Tl and Sb form a band edge, spin–orbit coupling mixes them, which can shrink the spread between polarisations.", "The onsets share the error of HSE06's gap. In our tests on ten halides of Tl or Pb, HSE06 without spin–orbit coupling missed the measured gap by 0.3 eV on average, either way.", "In our tests on five halides of Tl or Pb, HSE06's gap with the coupling was 0.4 to 1.0 eV narrower than the measured one.", "The remaining notes are on the crystal's structure and ground state.", "Without spin–orbit coupling, the gap in r²SCAN+rVV10 of a halide of Tl or Pb is typically about 10% too narrow.", "With spin–orbit coupling a gap in r²SCAN+rVV10 is usually too narrow, so it needn't be nearer the real one than the gap without."], "caution": "Some of these results are doubtful; see the notes after them.", "values": {"refractive_index_at_long_wavelengths": 2.0, "electronic_permittivity": 3.98, "refractive_index_at_589_nm": 2.08, "refractive_index_at_589_nm_by_polarisation": {"across c": 2.08, "along c": 2.07}, "birefringence_at_long_wavelengths": 0.007, "birefringence_at_589_nm": 0.006, "abbe_number": 16, "onset_of_direct_absorption_at_1_per_μm_eV": 3.93, "onset_above_band_gap_eV": 0.18, "onset_of_direct_absorption_at_10_per_μm_eV": 4.05, "direct_absorption_at_589_nm_per_μm": 0, "efficiency_of_an_ideal_solar_cell_0.5_μm_thick_by_direct_absorption_percent": 0.1}, "structure": {"cell": {"a": 6.873, "c": 6.702}, "sites": [["Tl", "1a", 0, 0, 0], ["Cd", "1d", "1/3", "2/3", 0.5], ["Sb", "1f", "2/3", "1/3", 0.5], ["Cl", "6l", 0.0036, 0.3754, 0.2723]], "relaxed_in": "r²SCAN+rVV10", "starting_structure": "a calculated one from the Alexandria database"}, "ground_state": {"method": "r²SCAN+rVV10", "program": "dft", "energy_above_hull_meV_per_atom": 56, "magnetic_order": "none"}, "notes_on_the_results": {"notes": ["Every transition is moved up by 0.50 eV, which makes the least direct gap 3.90 eV, as in HSE06. The band gap in HSE06 is 3.75 eV, and without phonons nothing is absorbed between the two.", "The transition across r²SCAN+rVV10's least direct gap, at Γ, is allowed: its Kane energy 2|p|²/m is 1.34 eV, as a mean over polarisations (0.00 across c and 4.0 along c).", "Some polarisation reaches 1 per μm at 3.90 eV, and at 3.99 eV all of them do, a spread of 0.08 eV. By axis, it is first reached at 3.99 eV across c and 3.90 eV along c.", "Up to 11 eV, the mean ε₂, smoothed by 0.1 eV, has peaks of 5.5 at 4.6 eV and 6.8 at 6.6 eV.", "Spin–orbit coupling, which is left out, narrows the least direct gap by 0.15 eV, and may move the onsets by as much."]}, "run_times": {"this_property": ["HSE06 single point with band energies (9 atoms, 3×3×3 k-mesh, bands at 7 k-points): 15 s on 16 vCPUs (AMD EPYC).", "r²SCAN+rVV10 single point with independent-particle optics (9 atoms, 80 k-points, 94 bands, k·p interpolation between the k-points): 79 s on 4 vCPUs (Intel Xeon).", "r²SCAN+rVV10 single point with independent-particle optics (9 atoms, 80 k-points, 1 k-point for the optics, 21 empty bands): 45 s on 4 vCPUs (Intel Xeon).", "Together these used 12 vCPU-minutes."]}}